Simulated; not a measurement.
{"formula": "KBi2SbO6", "space_group": "R3", "property": "refractive index and optical absorption", "method": {"name": "r²SCAN with spin–orbit coupling, by independent particles, with the shift that would give HSE06's gap without the coupling, and without excitons, local fields or phonons", "program": "dft", "known_error": "In our tests it missed 15 measured gaps of compounds of Tl, Pb or Bi by 0.4 eV on average, mostly too low, and eight refractive indices were 4% too high."}, "notes": ["Each transition is smeared by 0.1 eV, which limits how well an onset is placed.", "The remaining notes are on the crystal's structure and ground state.", "With spin–orbit coupling a gap in r²SCAN is usually too narrow, so it needn't be nearer the real one than the gap without."], "structure": {"cell": {"a": 5.966, "c": 15.323}, "sites": [["K", "3a", 0, 0, 0], ["Bi", "3a", 0, 0, 0.2222], ["Bi", "3a", 0, 0, 0.7298], ["Sb", "3a", 0, 0, 0.5249], ["O", "9b", 0.0612, 0.363, 0.1284], ["O", "9b", 0.1006, 0.7039, 0.2823]], "relaxed_in": "r²SCAN", "starting_structure": "a calculated one from the Alexandria database"}, "values": {"refractive_index_at_long_wavelengths": 2.26, "electronic_permittivity": 5.11, "refractive_index_at_589_nm": 2.4, "refractive_index_at_589_nm_by_polarisation": {"across c": 2.43, "along c": 2.34}, "birefringence_at_long_wavelengths": 0.072, "birefringence_at_589_nm": 0.094, "abbe_number": 11, "onset_of_direct_absorption_at_1_per_μm_eV": 3.33, "onset_above_band_gap_eV": 0.2, "onset_of_direct_absorption_at_10_per_μm_eV": 3.34, "direct_absorption_at_589_nm_per_μm": 0, "efficiency_of_an_ideal_solar_cell_0.5_μm_thick_by_direct_absorption_percent": 2.0}, "ground_state": {"method": "r²SCAN", "program": "dft", "energy_above_hull_meV_per_atom": 80, "magnetic_order": "none"}, "notes_on_the_results": {"notes": ["Every transition is moved up by 0.70 eV, which without the coupling would make the least direct gap 4.03 eV, as in HSE06. The coupling narrows r²SCAN's least direct gap by 0.71 eV, to 2.63 eV, which the shift makes 3.33 eV. It narrows r²SCAN's band gap by 0.68 eV, and the same change turns the 3.81 eV in HSE06 into 3.13 eV.", "Up to 10 eV, the mean ε₂, smoothed by 0.1 eV, has peaks of 3.9 at 3.5 eV, 4.5 at 4.3 eV and 5.8 at 5.8 eV.", "Sunlight (AM1.5G) offers 1.2 mA/cm² above the band gap of 3.13 eV, of which a film 500 nm thick on a mirror, with no reflection at its front, absorbs 0.8 by direct transitions. With only the radiative loss of a perfect absorber with that gap, a film's efficiency would be 2.0%.", "Without the coupling, by the same functional and shift, absorption would reach 1 per μm at 4.03 eV, which is 0.22 eV above its band gap of 3.81 eV; the index at 589 nm would be 2.28; the Abbe number would be 16.8; a film's efficiency would be 0.0%.", "The remaining notes are on the crystal's structure and ground state.", "Without spin–orbit coupling, a wide gap in r²SCAN of an oxide of Bi is typically within about 10% of the measured edge of absorption."]}, "run_times": {"this_property": ["r²SCAN single point (10 atoms, 4×4×4 k-mesh): 10 s on 4 vCPUs (Intel Xeon).", "HSE06 single point with band energies (10 atoms, 50 k-points, bands at 5 k-points): 22 s on 16 vCPUs (Intel Xeon).", "r²SCAN+SOC single point with band energies (10 atoms, 4×4×4 k-mesh, with a search for the band edges over many further k-points): 11 s on 16 vCPUs (Intel Xeon).", "r²SCAN+SOC single point with independent-particle optics (10 atoms, 4×4×4 k-mesh, 16×16×16 k-mesh for the optics, 156 bands): 7.1 min on 16 vCPUs (Intel Xeon).", "r²SCAN single point with independent-particle optics (10 atoms, 4×4×4 k-mesh, 16×16×16 k-mesh for the optics, 78 bands): 79 s on 16 vCPUs (Intel Xeon).", "r²SCAN single point with independent-particle optics (10 atoms, 5×5×5 k-mesh, 78 bands, k·p interpolation between the k-points): 29 s on 4 vCPUs (Intel Xeon).", "Together these used 2.4 vCPU-hours."]}}